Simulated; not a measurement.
{"formula": "Mg13Al16", "space_group": "I-43m", "property": "relaxed structure and formation energy", "method": {"name": "r²SCAN", "program": "dft", "known_error": "On alloys and other crystals with few anions or none in our tests, it missed measured formation enthalpies by 0.05 eV per atom and volumes by 1.5% on average. Its competing phases and elements may have used any of our builds. Put on one zero, their energies agreed within 0.13 meV per atom in nine of ten, but about one magnetic run in fifty ended in another state."}, "notes": ["A learned potential took the relaxation's first steps, and DFT finished it. No distortion of lower symmetry was looked for, except any that an order of spins or orbitals brings, so the crystal may be unstable against one.", "The hull is built from a list of measured and predicted phases of these elements, in the same method. Most of those were relaxed by a learned potential and then loosely by DFT, which in a few left the potential's cell as it was.", "The states at the Fermi level are averaged over about 0.1 eV.", "A label such as Mg1 counts that element's sites, in the structure's order.", "The formation energy is relative to hcp Mg and fcc Al.", "Our list of phases has no other structure of this formula, so none was compared."], "values": {"formation_energy_eV_per_atom": 0.03, "energy_above_hull_meV_per_atom": 45, "cohesive_energy_eV_per_atom": 2.72, "band_gap_eV": 0.0, "states_at_fermi_level_per_eV_per_atom": 0.4, "unenhanced_sommerfeld_coefficient_mJ_per_K2_per_mol_of_atoms": 0.95, "density_g_per_cm3": 2.23, "volume_Å3_per_atom": 19.17, "magnetic_order": "none", "dimensions_of_bonding": 3, "is_polar": false, "nearest_neighbours_Å": {"Al–Al": 2.64, "Mg–Al": 2.91}, "neighbours": {"Mg1": "16 Al (4 at 2.91 and 12 at 3.14 Å)", "Mg2": "6 Al at 2.94 to 3.05 Å and 6 Mg (2 at 3.12 and 4 at 3.15 Å)", "Al1": "4 Mg (1 at 2.91 and 3 at 2.98 Å) and 6 Al at 2.96 Å", "Al2": "5 Al (1 at 2.64, 2 at 2.71 and 2 at 2.96 Å) and 6 Mg at 2.94 to 3.14 Å"}, "lowest_mixture_of_other_formulas": [{"formula": "MgAl2", "space_group": "P6_3/mmc", "share_of_atoms": 0.569, "formation_energy_eV_per_atom": -0.012, "structure_is_from": "the Materials Project"}, {"formula": "Mg3Al2", "space_group": "P4_132", "share_of_atoms": 0.431, "formation_energy_eV_per_atom": -0.018, "structure_is_from": "OQMD"}], "energy_above_that_mixture_meV_per_atom": 45}, "structure": {"cell": {"a": 10.359}, "sites": [["Mg", "2a", 0, 0, 0], ["Mg", "24g", 0.1415, 0.1415, 0.4486], ["Al", "8c", 0.162, 0.162, 0.162], ["Al", "24g", 0.0902, 0.0902, 0.7248]], "relaxed_in": "r²SCAN", "before_relaxation": {"source": "a calculated one from the Alexandria database", "space_group": "I-43m", "cell": {"a": 10.43}, "sites": [["Mg", "2a", 0, 0, 0], ["Mg", "24g", 0.1418, 0.1418, 0.4502], ["Al", "8c", 0.1651, 0.1651, 0.1651], ["Al", "24g", 0.0909, 0.0909, 0.723]]}}, "notes_on_the_results": {"notes": ["The relaxed crystal is itself among the listed phases, one from the Materials Project, and the Materials Project or the COD lists a sample in its space group.", "No moments survive from a start with parallel spins."]}, "run_times": {"relaxation_and_ground_state": ["The learned potential PET-MAD, first guess at the structure, which DFT may not use (29 atoms): 12 s on 4 vCPUs (AMD EPYC).", "r²SCAN single point, 2 runs (29 atoms): 17 s (4×4×4 k-mesh, light settings) and 34 s (3×3×3 k-mesh, spin-polarised) on 4 vCPUs (AMD EPYC).", "r²SCAN single point, 2 runs (29 atoms): 10 s (4×4×4 k-mesh, spin-polarised, light settings) and 12 s (6×6×6 k-mesh) on 16 vCPUs (AMD EPYC).", "r²SCAN relaxation (29 atoms, 5×5×5 k-mesh, 4 steps): 12 s on 16 vCPUs (AMD EPYC).", "r²SCAN single point with band energies (29 atoms, 5×5×5 k-mesh, bands at 29 k-points): 17 s on 16 vCPUs (AMD EPYC).", "Together these used 18 vCPU-minutes."]}}